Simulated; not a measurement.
{"formula": "V2MoO8", "space_group": "Cm", "property": "large polarons", "method": {"name": "r²SCAN+rVV10, by Fröhlich's model and Feynman's solution of it, from the band masses, the Born charges and the vibrations at Γ, with the response to a field in r²SCAN", "program": "dft", "known_error": "In our tests on six simple semiconductors and halides, the electrons' coupling lay within 20% of the value that follows from measurements in five (listed by Devreese, arXiv:cond-mat/0004497) and was half of it in CuCl (whose measured phonon we took from memory), and holes, edges of d or f bands and compounds of Pb, Bi or Po weren't tested."}, "notes": ["The remaining notes are on the crystal's structure and ground state.", "The gap in r²SCAN+rVV10 is typically 20 to 30% too narrow, by our tests."], "caution": "Some of these results are doubtful; see the notes after them.", "values": {"electron_frohlich_coupling": null, "electron_polaron_binding_meV": null, "electron_polaron_mass_m_e": null, "hole_frohlich_coupling": null, "hole_polaron_binding_meV": null, "hole_polaron_mass_m_e": null, "mean_longitudinal_polar_phonon_meV": null}, "structure": {"cell": {"a": 18.887, "b": 3.633, "c": 4.149, "beta": 89.89}, "sites": [["V", "2a", 0, 0, 0], ["V", "2a", 0.3788, 0, 0.7864], ["Mo", "2a", 0.1889, 0, 0.8064], ["O", "2a", 0.0019, 0, 0.3804], ["O", "2a", 0.0907, 0, 0.891], ["O", "2a", 0.1891, 0, 0.3983], ["O", "2a", 0.2881, 0, 0.8865], ["O", "2a", 0.3781, 0, 0.4059], ["O", "2a", 0.4812, 0, 0.9015], ["O", "2a", 0.6897, 0, 0.9081], ["O", "2a", 0.8983, 0, 0.8864]], "relaxed_in": "r²SCAN+rVV10", "starting_structure": "a calculated one from the Alexandria database"}, "ground_state": {"method": "r²SCAN+rVV10", "program": "dft", "energy_above_hull_meV_per_atom": 31, "magnetic_order": "none"}, "notes_on_the_results": {"notes": ["A vibration at Γ is imaginary, at 117i cm⁻¹, so the crystal would distort. That vibration's kinetic energy is 60% Mo and 33% O. The model can't be solved with that vibration. ε∞, which doesn't depend on the vibrations, is 5.73."]}, "run_times": {"this_property": ["r²SCAN+rVV10 finite-difference Γ-point phonons with their ground state (11 atoms, 100 k-points): 75 s on 16 vCPUs (AMD EPYC).", "r²SCAN DFPT permittivity and Born charges with their ground state (11 atoms, 100 k-points, further k-points of its own for the field's response): 14 s on 16 vCPUs (AMD EPYC).", "r²SCAN+rVV10 single point with band energies, 2 runs (11 atoms, 60 k-points): 9 s (bands at 105 k-points) and 9 s (bands at 189 k-points) on 16 vCPUs (AMD EPYC).", "r²SCAN+rVV10 single point with band energies, 3 runs (11 atoms, 60 k-points): from 9 s (bands at 1 k-point) to 13 s (bands at 20 k-points) on 4 vCPUs (AMD EPYC), summing to 34 s.", "Together these used 31 vCPU-minutes."]}}